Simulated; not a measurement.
{"formula": "Ti6AuBi", "space_group": "Pm-3", "property": "orbital make-up of the electronic states", "method": {"name": "r²SCAN, with Löwdin's projections of the states", "program": "our DFT code", "known_error": "In our tests on 61 crystals, our DFT code and VASP agreed within 0.05 eV on a centre and 1 point on a share nine times in ten, but another choice of orbitals often changes a share by 10 to 60% of itself, and typically moves a centre by 0.1 eV, or by 0.3 for an early metal's d and 0.7 for a metal's p."}, "notes": ["Our DFT code projects the states on free atoms' orbitals, made orthogonal by Löwdin's method, and our own script averages over energy, so counts and shares are approximate.", "A shell's centre is the mean energy of the middle 80% of its filled states, over all its element's atoms, and its marks are the means around their 10% and 90% points. Its count includes its share of the bonds, so a formally empty shell has one too.", "Energies are from the Fermi level, and states are counted down to −12 eV, or −17 for Ti 3d, Bi 6s and Bi 6p. A shell may have gaps between its marks, so its centre is a mean and needn't be a level. Weight in a distant band can pull a mark far out, and the centre too.", "Densities of states are of both spins, and are converged to about 5%, except beside narrow peaks and in dips. Those at the Fermi level are averaged over about 0.1 eV, so beside a steep edge they take in its tail.", "The rest of the states lies in shells that aren't named, such as most elements' outer s, or in no orbital, as between the atoms. Most metals' empty p shells aren't projected on, so their neighbours' counts and shares take in part of that weight.", "These states are calculated without spin–orbit coupling, which would split Au 5d and Bi 6p."], "caution": "The crystal's structure or ground state is in some doubt; see the notes after the results.", "structure": {"cell": {"a": 5.193}, "sites": [["Ti", "6f", 0.2402, 0, 0.5], ["Au", "1a", 0, 0, 0], ["Bi", "1b", 0.5, 0.5, 0.5]], "relaxed_in": "r²SCAN", "starting_structure": "a calculated one from the Open Quantum Materials Database"}, "values": {"filled_shells": {"Ti 3d": {"electrons_per_atom": 3.0, "centre_eV": -1.3, "lower_mark_eV": -4.1, "upper_mark_eV": -0.3}, "Au 5d": {"electrons_per_atom": 9.4, "centre_eV": -5.49, "lower_mark_eV": -5.7, "upper_mark_eV": -4.8}, "Bi 6s": {"electrons_per_atom": 1.6, "centre_eV": -12.34, "lower_mark_eV": -12.5, "upper_mark_eV": -9.6}, "Bi 6p": {"electrons_per_atom": 3.8, "centre_eV": -4.13, "lower_mark_eV": -5.5, "upper_mark_eV": -2.1}}, "states_at_the_fermi_level_per_eV_per_atom": 0.72, "mean_states_per_eV_per_atom_in_ranges_from_the_fermi_level": {"−1.5 to 0 eV": 1.26, "−0.3 to 0 eV": 0.69, "0 to 0.3 eV": 1.09, "0 to 1.5 eV": 0.99}, "shares_at_the_fermi_level_percent": {"Ti 3d": 86, "Bi 6p": 2, "Au 5d": 1, "the rest": 11}, "states_at_the_fermi_level_per_eV_per_atom_of_its_element": {"Ti 3d": 0.82, "Au 5d": 0.068, "Bi 6s": 0.015, "Bi 6p": 0.11}}, "ground_state": {"method": "r²SCAN", "program": "our DFT code", "energy_above_hull_meV_per_atom": 16, "magnetic_order": "antiferromagnetic", "kind_of_order_is_decided_in_this_method": false}, "notes_on_the_results": {"notes": ["Within 1.5 eV of the Fermi level the density of states, per eV and atom and averaged over about 0.1 eV, is highest (1.74) at −0.85 eV. It stays above half of that from −1.53 to −0.28 eV, which reaches beyond those 1.5 eV. Within 1.5 eV of the Fermi level it is lowest (0.52) at +1.25 eV.", "The remaining notes are on the crystal's structure and ground state.", "The magnetic order is undecided, since the lowest states are too close to rank with confidence. Only some starts reach its moments, and DFT often gives such a metal moments that the real one lacks, so this one's may not be real."]}, "run_times": {"this_property": ["Our DFT code, r²SCAN single point with density of states (16 atoms, 6×6×6 k-mesh, 11×11×11 k-mesh for the density of states, spin-polarised): 96 s on 16 vCPUs (Intel Xeon)."]}}